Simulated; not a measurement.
{"formula": "P2NHF4", "space_group": "P2_1/c", "property": "effective masses", "method": {"name": "r²SCAN+rVV10 without spin–orbit coupling or phonons, as the bare bands' conductivity masses, averaged over each edge's carriers at 300 K", "program": "The DFT code and BoltzTraP2 26.3.1"}, "notes": ["A carrier's mass is the harmonic mean over directions.", "The distance to the next band is the least at one k-point, among the states within 0.1 eV of the edge.", "The remaining notes are on the crystal's structure and ground state.", "In a crystal of molecules, the gap in r²SCAN+rVV10 was typically 35 to 45% narrower than by G₀W₀ in our tests."], "caution": "Some of these results are doubtful; see the notes after them.", "values": {"electron_mass_mₑ": 2.3, "electron_masses_by_direction_mₑ": {"at 7° from c": 1.5, "along b": 2.6, "at 7° from the normal to the bc plane": 3.7}, "electron_density_of_states_mass_mₑ": 3.3, "effective_density_of_conduction_states_at_300_K_per_cm3": 1.5e+20, "conduction_bottom_at": "Γ", "distance_to_the_next_conduction_band_eV": 0.0, "hole_mass_mₑ": 4.9, "hole_masses_by_direction_mₑ": {"at 12° from the normal to the bc plane": 2.3, "along b": 9.0, "at 12° from c": 15}, "hole_density_of_states_mass_mₑ": 5.4, "effective_density_of_valence_states_at_300_K_per_cm3": 3.1e+20, "valence_top_at": "Γ", "distance_to_the_next_valence_band_eV": 0.0}, "structure": {"cell": {"a": 8.262, "b": 4.557, "c": 13.632, "beta": 121.12}, "sites": [["P", "4e", 0.1944, 0.0822, 0.3483], ["P", "4e", 0.2117, 0.6643, 0.6572], ["N", "4e", 0.3075, 0.6186, 0.7993], ["H", "4e", 0.4336, 0.7161, 0.8556], ["F", "4e", 0.1821, 0.6479, 0.932], ["F", "4e", 0.2411, 0.4892, 0.1557], ["F", "4e", 0.3701, 0.2559, 0.448], ["F", "4e", 0.3915, 0.5823, 0.6483]], "relaxed_in": "r²SCAN+rVV10", "starting_structure": "a measured one from the Crystallography Open Database"}, "ground_state": {"method": "r²SCAN+rVV10", "program": "dft", "energy_above_hull_meV_per_atom": 132, "magnetic_order": "none"}, "notes_on_the_results": {"notes": ["The remaining notes are on the crystal's structure and ground state.", "Its volume ends 10% smaller than in the measured structure from which it began. The calculation leaves out thermal and zero-point expansion."], "on_the_method": {"known_error": "We have no test on crystals of molecules or on bands as narrow as its holes', whose masses depend strongly on the functional, and whose real carriers often hop as small polarons."}}, "run_times": {"this_property": ["r²SCAN+rVV10 single point with band energies, 6 runs (32 atoms, 24 k-points): from 9 s (bands at 39 k-points) to 46 s (bands at 320 k-points) on 16 vCPUs (Intel Xeon), summing to 2.8 min.", "BoltzTraP2, band interpolation and Boltzmann transport (32 atoms, 8 bands, 564 irreducible k-points): 14 s on 4 vCPUs (AMD EPYC).", "Together these used 45 vCPU-minutes."]}}